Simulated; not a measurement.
{"formula": "FeH2P2O7", "space_group": "C2/c", "property": "magnetic ground state among collinear orders", "method": {"name": "r²SCAN+U (U = 2.5 eV on Fe)", "program": "dft", "known_error": "On oxides and halides with a U in our tests, it told rightly whether a magnet has a net moment or is an antiferromagnet in 158 of 184, missed measured ordered moments by 0.3 μB on average, and gave an order to 10 of 11 that really have none. Its competing phases and elements may have used any of our builds. Put on one zero, their energies agreed within 0.13 meV per atom in nine of ten, but about one magnetic run in fifty ended in another state."}, "notes": ["The moments are spins alone, and a site's is that within a sphere whose radius is about 0.4 of its atom's shortest bond.", "In our tests on oxides, the gap in r²SCAN with a U missed measured ones by 0.5 eV on average, and was about as often too wide as too narrow."], "caution": "Some of these results are doubtful; see the notes after them.", "values": {"magnetic_order": "antiferromagnetic", "kind_of_order_is_decided_in_this_method": true, "net_moment_μB_per_formula_unit": 0.0, "site_moments_μB": {"Fe": [3.43, -3.43]}, "list_of_orders": [{"order": "the ground state's order (spins opposed in none of the Fe–Fe pairs at 4.66 Å and all at 5.26 Å)", "energy_meV_per_magnetic_atom": -1.9}, {"order": "spins opposed in all of the Fe–Fe pairs at 4.66 Å and none at 5.26 Å", "energy_meV_per_magnetic_atom": -1.6}, {"order": "spins opposed in half of the Fe–Fe pairs at 4.66 Å and all at 5.26 Å", "energy_meV_per_magnetic_atom": -1.2}, {"order": "spins opposed in half of the Fe–Fe pairs at 4.66 Å and half at 5.26 Å", "energy_meV_per_magnetic_atom": -1.2}, {"order": "parallel spins", "energy_meV_per_magnetic_atom": 0}]}, "structure": {"cell": {"a": 7.083, "b": 7.772, "c": 9.314, "beta": 101.14}, "sites": [["Fe", "4a", 0, 0, 0], ["H", "8f", 0.1978, 0.2974, 0.1388], ["P", "8f", 0.1697, 0.3739, 0.6865], ["O", "4e", 0, 0.5341, 0.25], ["O", "8f", 0.0955, 0.216, 0.6046], ["O", "8f", 0.177, 0.1758, 0.1725], ["O", "8f", 0.2486, 0.0138, 0.8945]], "relaxed_in": "r²SCAN+U (U = 2.5 eV on Fe)", "starting_structure": "a guess, made by putting other elements into another crystal's structure, and relaxing or resizing it with learned potentials"}, "ground_state": {"method": "r²SCAN+U", "program": "dft", "energy_above_hull_meV_per_atom": 0}, "notes_on_the_results": {"notes": ["By their coarse meshes of k-points, the list's energies can be several meV off.", "Spins are parallel out to 4.66 Å, and opposed in all of the Fe–Fe pairs at 5.26 Å and in all at 6.55 Å. The spins form alternating (010) layers, 3.9 Å apart.", "This is the lowest state found from ten collinear starts. The list's distances and energies, per Fe, are from rougher runs with fewer k-points, on the structure relaxed from parallel spins. With the full k-points, and relaxed only where that promised a gain, this state lies 1.9 meV per Fe below parallel spins. Relaxing this order promised next to no gain, so its structure is the one to which the parallel start relaxed. The list leaves out further states, from −1.1 up.", "The electrons with a U may settle in several states, and this is the lowest that a search found in this cell."]}}